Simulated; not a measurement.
{"formula": "V4Mo3Ru", "space_group": "Pmmm", "property": "Mössbauer parameters", "of": {"nucleus": "99Ru"}, "method": {"name": "r²SCAN", "program": "dft", "known_error": "In our tests its isomer shifts missed 11 measured ones by 0.06 mm/s on average, of a range of 1.9."}, "notes": ["The parameters are for atoms at rest. Velocities are for the γ ray of 89.4 keV. The coupling is eQVzz, for the excited level's tabulated quadrupole moment Q of +231 mb (Stone, IAEA, INDC(NDS)-0833, 2021).", "The isomer shift is against Ru metal, from the density at the nucleus by a straight line that is fitted to the measured shifts of 11 sites. Four of those are complex ions, which we calculated in salts of our own choice. We haven't compared this nucleus's calculated couplings with measured ones."], "values": {"sites": {"Ru": {"isomer_shift_mm_per_s": 0.12, "quadrupole_coupling_mm_per_s": 0.47, "Vzz_1e21_V_per_m2": 6.0, "asymmetry": 0.28, "Vzz_axis": "along a"}}}, "structure": {"cell": {"a": 3.037, "b": 4.297, "c": 8.611}, "sites": [["V", "1a", 0, 0, 0], ["V", "1c", 0, 0, 0.5], ["V", "2r", 0, 0.5, 0.2525], ["Mo", "1f", 0.5, 0.5, 0], ["Mo", "2s", 0.5, 0, 0.2539], ["Ru", "1h", 0.5, 0.5, 0.5]], "relaxed_in": "r²SCAN", "starting_structure": "a calculated one from the Alexandria database"}, "ground_state": {"method": "r²SCAN", "program": "dft", "energy_above_hull_meV_per_atom": 3, "magnetic_order": "none"}, "notes_on_the_results": {"notes": ["By Löwdin's projections, Ru's d orbitals hold 7.32 electrons, and dxy + dx²−y² − (dxz + dyz)/2 − dz² is +0.04, with z along the axis of Vzz. These counts move charge from anions to cations, so they compare only between sites with like neighbours, and to about 0.03 electron. A positive imbalance makes Vzz more positive, but uneven p orbitals, which aren't counted, often outweigh it."]}, "run_times": {"this_property": ["r²SCAN single point with electric field gradients, 2 runs (8 atoms): 15 s (1,632 k-points) and 24 s (3,458 k-points) on 16 vCPUs (AMD EPYC).", "r²SCAN single point (8 atoms, 800 k-points): 34 s on 4 vCPUs (AMD EPYC).", "Together these used 13 vCPU-minutes."]}}